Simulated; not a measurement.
{"formula": "HfTi2Ni2Pd2As4", "space_group": "Pm", "property": "plasma frequency and Fermi velocity", "method": {"name": "r²SCAN", "program": "Our DFT code and BoltzTraP2 26.3.1", "known_error": "In our tests on 28 metals, its plasma frequencies missed the measured ones by 13% in the median and were mostly too high, most of all in the magnets Fe and FeSn, at 1.7 and 2.6 times the measured."}, "notes": ["BoltzTraP2 interpolated the bands from 819 irreducible k-points. The sums over the Fermi surface are at 300 K, without spin–orbit coupling. The plasma frequency is Drude's, unscreened. All electrons are taken to have one mean free path λ, which isn't calculated. Correlations that make electrons heavier are left out."], "caution": "Some of these results are doubtful; see the notes after them.", "structure": {"cell": {"a": 6.469, "b": 3.768, "c": 7.268, "beta": 90.56}, "sites": [["Hf", "1a", 0, 0, 0], ["Ti", "1a", 0.4895, 0, 0.8678], ["Ti", "1b", 0.5609, 0.5, 0.4847], ["Ni", "1a", 0.4111, 0, 0.232], ["Ni", "1b", 0.6507, 0.5, 0.1201], ["Pd", "1a", 0.8898, 0, 0.613], ["Pd", "1b", 0.1878, 0.5, 0.7398], ["As", "1a", 0.2931, 0, 0.5361], ["As", "1a", 0.7779, 0, 0.2923], ["As", "1b", 0.2825, 0.5, 0.0826], ["As", "1b", 0.761, 0.5, 0.8117]], "relaxed_in": "r²SCAN", "starting_structure": "a calculated one from the Open Quantum Materials Database"}, "values": {"plasma_frequency_eV": 1.0, "rms_fermi_velocity_1e5_m_per_s": 1.98, "resistivity_times_mean_free_path_1e-16_ohm_m2": 104, "lowest_plasma_frequency_eV": 0.8, "highest_plasma_frequency_eV": 1.18, "resistivity_times_mean_free_path_along_best_axis_1e-16_ohm_m2": 79.3, "resistivity_times_mean_free_path_along_worst_axis_1e-16_ohm_m2": 161}, "ground_state": {"method": "r²SCAN", "program": "our DFT code", "energy_above_hull_meV_per_atom": 24, "magnetic_order": "none"}, "repeats": [{"of": "a sum over the Fermi surface", "report": ["Fermi surface at 300 K, on the structure that our DFT code relaxed, by BoltzTraP2 on VASP's bands in r²SCAN without spin–orbit coupling.", "The plasma frequency is 1.18 eV at 16° from [10−1], 0.99 along b and 0.80 at 9° from [101], with a root mean square of 1.00. The root-mean-square velocity is 1.98 × 10⁵ m/s. On its own k-mesh and at 300 K, this sum has 0.16 states per eV and atom at the Fermi level.", "With one mean free path for all electrons, the resistivity times that path is 79.3 × 10⁻¹⁶ Ω m² at 18° from [10−1], 100 along b and 160 at 11° from [101], with a harmonic mean of 104.", "Each run chooses its own uniform k-mesh, which here has 3,060 points, so part of any difference from another run may be the mesh's."], "run_times": {"this_calculation": ["BoltzTraP2, band interpolation and Boltzmann transport, 3 runs (11 atoms, 5 bands): from 3 s (124 irreducible k-points) to 5 s (819 irreducible k-points) on 4 vCPUs (AMD EPYC), summing to 12 s."]}}], "notes_on_the_results": {"notes": ["The plasma frequency is 1.18 eV at 16° from [10−1], 0.99 along b and 0.80 at 10° from [101], with a root mean square of 1.00. On their own k-mesh, these sums have 0.16 states per eV and atom at the Fermi level.", "The resistivity times λ is 79.3 × 10⁻¹⁶ Ω m² at 18° from [10−1], 101 along b and 161 at 11° from [101], with a harmonic mean of 104.", "In this method it has few carriers, whose number rests on a slight overlap of the bands, so these figures are only rough."]}, "run_times": {"this_property": ["Our DFT code, r²SCAN single point with band energies, 5 runs (11 atoms, 252 k-points): from 15 s (bands at 124 k-points) to 63 s (bands at 819 k-points) on 16 vCPUs, summing to 3.4 min.", "BoltzTraP2, band interpolation and Boltzmann transport, 3 runs (11 atoms, 5 bands): from 2 s (124 irreducible k-points) to 4 s (819 irreducible k-points) on 4 vCPUs (Intel Xeon), summing to 8 s.", "Together these used 55 vCPU-minutes."]}}